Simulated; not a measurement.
{"formula": "CuU2Si2O10(OH)2·6H2O", "space_group": "P-1", "property": "orbital make-up of the electronic states", "method": {"name": "r²SCAN+U (U = 3 eV on Cu), with Löwdin's projections of the states", "program": "our DFT code", "known_error": "In our tests on eleven compounds of Cr to Ni, VASP's U, which acts on other orbitals than our DFT code's, gave the d states 1 to 9 points more of the valence edge, in one made the lowest empty state another band's, and moved the d states' centre up by up to 0.4 eV and the anion's p down by up to 0.6 in the five where those were compared, while another choice of orbitals often changes a share by 10 to 60% of itself."}, "notes": ["Our DFT code projects the states on free atoms' orbitals, made orthogonal by Löwdin's method, and our own script averages over energy, so counts and shares are approximate.", "A shell's centre is the mean energy of the middle 80% of its filled states, over all its element's atoms, and its marks are the means around their 10% and 90% points. Its count includes its share of the bonds, so a formally empty shell has one too.", "What a shell has below the lowest energy that is counted, as in the 2s bands of N, O and F, is left out, so its count can be short.", "Energies are from the valence-band top, and states are counted down to −12 eV. A shell may have gaps between its marks, so its centre is a mean and needn't be a level. Weight in a distant band can pull a mark far out, and the centre too.", "The U lowers the filled states of the shell that it acts on and raises the empty ones, so these figures depend on its size.", "In reality the 5f states of U are much changed by spin–orbit coupling and by correlation, which are left out, so their figures are only a rough guide.", "The shares of the highest filled and the lowest empty state are means over any states that are degenerate with them. Those within 0.3 eV can differ, since a flatter band nearby can outweigh that state.", "The rest of the states lies in shells that aren't named, such as most elements' outer s, or in no orbital, as between the atoms. Most metals' empty p shells aren't projected on, so their neighbours' counts and shares take in part of that weight.", "The d shell of U is wide enough to take in part of the neighbours' states, so its weight in the filled states can be too high.", "The remaining notes are on the crystal's structure and ground state.", "In our tests on ten oxides and oxychlorides of divalent Cu, the gap in r²SCAN with a U missed measured ones by 0.4 eV on average, and was from 1.0 too narrow to 0.4 too wide.", "With spin–orbit coupling a gap in r²SCAN+U is usually too narrow, so it needn't be nearer the real one than the gap without.", "r²SCAN+U can choose the wrong magnetic order, or give one to a crystal that really has none."], "caution": "The crystal's structure or ground state is in some doubt; see the notes after the results.", "structure": {"cell": {"a": 6.641, "b": 7.055, "c": 9.301, "alpha": 69.74, "beta": 70.8, "gamma": 88.79}, "sites": [["Cu", "1a", 0, 0, 0], ["U", "2i", 0.3585, 0.2439, 0.5229], ["H", "2i", 0.0382, 0.7142, 0.8859], ["H", "2i", 0.121, 0.9137, 0.2441], ["H", "2i", 0.2125, 0.7095, 0.9708], ["H", "2i", 0.1742, 0.3408, 0.2471], ["H", "2i", 0.3008, 0.875, 0.0994], ["H", "2i", 0.4055, 0.2062, 0.0235], ["H", "2i", 0.4737, 0.5981, 0.1276], ["Si", "2i", 0.1406, 0.7373, 0.5512], ["O", "2i", 0.0009, 0.2127, 0.5667], ["O", "2i", 0.0667, 0.7387, 0.9767], ["O", "2i", 0.0237, 0.3274, 0.2585], ["O", "2i", 0.1999, 0.976, 0.1228], ["O", "2i", 0.3032, 0.5661, 0.5273], ["O", "2i", 0.3129, 0.922, 0.516], ["O", "2i", 0.2987, 0.1437, 0.7414], ["O", "2i", 0.413, 0.3496, 0.3029], ["O", "2i", 0.4558, 0.7133, 0.039]], "relaxed_in": "r²SCAN+U (U = 3 eV on Cu)", "starting_structure": "a calculated one from the Open Quantum Materials Database"}, "values": {"filled_shells": {"Cu 3d": {"electrons_per_atom": 9.2, "centre_eV": -3.15, "lower_mark_eV": -5.5, "upper_mark_eV": -1.3}, "U 6d": {"electrons_per_atom": 1.7, "centre_eV": -3.17, "lower_mark_eV": -4.9, "upper_mark_eV": -1.9}, "U 5f": {"electrons_per_atom": 2.5, "centre_eV": -1.71, "lower_mark_eV": -3.5, "upper_mark_eV": -0.3}, "H 1s": {"electrons_per_atom": 0.4, "centre_eV": -7.12, "lower_mark_eV": -8.1, "upper_mark_eV": -4.3}, "Si 3p": {"electrons_per_atom": 0.9, "centre_eV": -3.96, "lower_mark_eV": -6.3, "upper_mark_eV": -1.8}, "O 2p": {"electrons_per_atom": 4.9, "centre_eV": -3.0, "lower_mark_eV": -7.0, "upper_mark_eV": -0.9}}, "shares_within_0.3_eV_of_the_valence_band_top_percent": {"O 2p": 71, "U 5f": 18, "Cu 3d": 3, "the rest": 7}, "shares_within_0.3_eV_of_the_conduction_band_bottom_percent": {"U 5f": 86, "Cu 3d": 7, "O 2p": 5, "the rest": 1}, "shares_of_the_highest_filled_state_percent": {"O 2p": 95, "U 5f": 1, "the rest": 4}, "shares_of_the_lowest_empty_state_percent": {"U 5f": 99, "O 2p": 1}, "other_spins_edge_below_the_valence_band_top_eV": 0.0, "other_spins_edge_above_the_conduction_band_bottom_eV": 0.0, "top_and_bottom_have_opposite_spins": false}, "ground_state": {"method": "r²SCAN+U", "program": "our DFT code", "energy_above_hull_meV_per_atom": 3, "magnetic_order": "ferromagnetic", "kind_of_order_is_decided_in_this_method": false}, "notes_on_the_results": {"notes": ["The remaining notes are on the crystal's structure and ground state.", "The magnetic order is undecided, since the lowest states are too close to rank with confidence.", "The electrons with a U may settle in several states, and this is the lowest that a search found in this cell."]}, "run_times": {"this_property": ["Our DFT code, r²SCAN+U single point with density of states (37 atoms, 48 k-points, 567-point k-mesh for the density of states, spin-polarised): 4.9 min on 16 vCPUs (Intel Xeon)."]}}